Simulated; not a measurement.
{"formula": "Sr2Fe3O3Se2", "space_group": "Pbam", "property": "surface energy and band edges", "of": {"face": "(1 0 0)", "termination": "O, with Fe at 0.18 Å and SrSe at 1.35 Å beneath it as cut"}, "method": {"name": "r²SCAN on a slab, with HSE06 for the band edges that are marked so", "program": "dft", "known_error": "Magnets with a gap are untested, and on ten faces of other crystals ionisation energies were on average 0.8 eV too low in r²SCAN and 0.4 eV off in HSE06, and up to 1.7 and 1.1 too low."}, "notes": ["The slab was started in the crystal's magnetic order, and no other was tried at the face.", "The band edges are the crystal's own, and leave out the face's states in the gap.", "The moments are sizes, for each element's outermost atoms, however deep those lie. Each is within a sphere whose radius is about 0.4 of its atom's shortest bond, so a change in that bond at the face changes the value by that alone.", "The cut isn't flat, but goes round some atoms.", "The cut breaks 9.9 Fe–Se (2.86 to 2.89 Å), 9.9 Sr–Se (3.12 to 3.14 Å), 4.9 Fe–O (2.01 Å), 4.9 Sr–O (2.95 to 2.96 Å) and 2.5 Fe–Fe (2.94 Å) bonds per nm², for the two new faces together.", "The slab's atoms weren't shaken in DFT, so any distortion that orders the orbitals at the face may have been missed. In our tests with a U on six faces whose ions have a choice of orbitals, shaking lowered two surface energies, by 12 and 23%.", "The slab is bare and stoichiometric. A learned potential (PET-OMat) chose its cut and starting positions, from which r²SCAN relaxed it, with its middle held. A reconstruction may have been missed.", "The remaining notes are on the crystal's structure and ground state.", "r²SCAN can choose the wrong magnetic order, or give one to a crystal that really has none.", "r²SCAN puts the magnetic metals Cr, Fe and Co too low in energy beside many of their compounds, so this crystal's energy above the hull may be too high."], "caution": "The crystal's structure or ground state is in some doubt; see the notes after the results.", "structure": {"cell": {"a": 7.81, "b": 10.266, "c": 3.947}, "sites": [["Sr", "4g", 0.0914, 0.3493, 0], ["Fe", "2a", 0, 0, 0], ["Fe", "4h", 0.2435, 0.5868, 0.5], ["O", "2d", 0, 0.5, 0.5], ["O", "4g", 0.2329, 0.0824, 0], ["Se", "4h", 0.0988, 0.8348, 0.5]], "relaxed_in": "r²SCAN", "starting_structure": "a calculated one from the Open Quantum Materials Database", "slab": {"atoms": 120, "thickness_A": 23.4, "surface_cell": {"a": 7.89, "b": 11.0, "gamma": 111.0}}}, "values": {"surface_energy_J_per_m2": 0.86, "ionisation_energy_eV": 3.85, "electron_affinity_eV": 2.94, "ionisation_energy_hse06_eV": 5.0, "electron_affinity_hse06_eV": 1.78, "gap_at_face_eV": 0.77, "filled_surface_states_above_valence_top_eV": 0.14, "tensile_surface_stress_averaged_over_directions_N_per_m": 1.1, "outer_atoms_move_out_from_slab_middle_A": {"O": -0.39}, "moment_within_spheres_of_topmost_atoms_μB": {"Fe": 3.18}, "their_moment_within_spheres_in_the_crystal_μB": {"Fe": 3.19}}, "ground_state": {"method": "r²SCAN", "program": "dft", "energy_above_hull_meV_per_atom": 101, "magnetic_order": "antiferromagnetic"}, "notes_on_the_results": {"notes": ["Another cut of this face gives 0.89 J/m².", "The remaining notes are on the crystal's structure and ground state.", "In its magnetic order, a distortion shifts atoms by up to 0.04 Å, which is averaged out in the structure that is given.", "Without a U, the gap in r²SCAN of a compound with moments on an open d shell can be several times too narrow."]}, "run_times": {"this_property": ["The learned potential PET-OMat, first guess at the structure, which DFT may not use (40 atoms): 13 s on 4 vCPUs (AMD EPYC).", "The learned potential PET-OMat, screening and relaxations of candidate slabs, 4 runs: from 1.8 min (at most 96 atoms, 1 face) to 8.7 min (at most 169 atoms, 10 faces) on 16 vCPUs (AMD EPYC), summing to 15 min.", "r²SCAN relaxation in a fixed cell, 10 runs (spin-polarised, cell with vacuum): from 5.2 min (80 atoms, 6 k-points, 7 steps) to 15 min (120 atoms, 9 k-points, 8 steps) on 16 vCPUs (AMD EPYC), summing to 88 min.", "r²SCAN single point, 19 runs (spin-polarised): from 59 s (40 atoms, 4×4×4 k-mesh) to 13 min (120 atoms, 12 k-points, cell with vacuum) on 16 vCPUs (AMD EPYC), summing to 99 min.", "r²SCAN single point with band energies, 7 runs (spin-polarised): from 23 s (40 atoms, 12 k-points, bands at 1 k-point) to 28 min (120 atoms, 12 k-points, bands at 17 k-points, cell with vacuum) on 16 vCPUs (AMD EPYC), summing to 1.7 h.", "HSE06 single point with band energies (40 atoms, 12 k-points, bands at 2 k-points, spin-polarised): 2.2 min on 32 vCPUs (AMD EPYC).", "HSE06 single point, 5 runs (80 atoms, 6 k-points, spin-polarised, cell with vacuum): 9.2 to 16 min each on 32 vCPUs, summing to 64 min.", "Together these used 116 vCPU-hours.", "These runs were for 5 cuts of its faces together."]}}